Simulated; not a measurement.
{"formula": "Li2B2Se5", "space_group": "C2/c", "property": "Seebeck coefficient against doping and temperature", "of": {"carriers": "holes"}, "method": {"name": "Boltzmann equation at a constant relaxation time, on HSE06's bands with spin–orbit coupling, as our own script fitted them to its levels and r²SCAN's", "program": "The DFT code and BoltzTraP2 26.3.1", "known_error": "In our only tests with gaps over 1 eV in r²SCAN, on three oxides and TiCoSb, whose gaps reach 2.2 eV, it fell short of all 14 measured coefficients, typically by a third. Our checks add no k-points between the lines that a note describes, so a value can occasionally be off by several times what they show, above all where many bands cross near an edge, as in a supercell."}, "notes": ["Each mass is that of one parabolic band with as many holes and the same conductivity or Seebeck coefficient.", "The values without an axis are for grains of all orientations side by side. In so low a symmetry the axes are the conductivity's principal ones, which are found anew at each doping and temperature.", "While one sign of carrier conducts, the coefficient depends on how the relaxation time changes with energy, and not on its length. The second set of values has scattering in proportion to the density of states, which in doped crystals missed measurements by more, nearly always falling short, and sometimes had the wrong sign.", "Doping only moves the Fermi level in the static crystal's bands, which is crude at 10²¹ per cm³. Phonon drag and polarons are left out, and whether the crystal can be so doped or so heated isn't calculated.", "The remaining notes are on the crystal's structure and ground state.", "The gap in r²SCAN is typically 20 to 30% too narrow, by our tests."], "caution": "Some of these results are doubtful; see the notes after them.", "values": {"net_doping_per_cm3": [1e+18, 1e+19, 1e+20, 1e+21], "seebeck_coefficient_microvolt_per_K": {"300 K": [488, 293, 126, 75], "600 K": [621, 424, 242, 118], "900 K": [711, 513, 321, 157]}, "seebeck_coefficient_with_scattering_by_density_of_states_microvolt_per_K": {"300 K": [434, 240, 72, -57], "600 K": [531, 333, 144, -10], "900 K": [605, 407, 213, 41]}, "seebeck_coefficient_by_axis_microvolt_per_K": {"best conducting": {"300 K": [484, 290, 123, 82], "600 K": [621, 425, 244, 121], "900 K": [710, 512, 320, 154]}, "second": {"300 K": [492, 297, 128, null], "600 K": [613, 416, 232, 98], "900 K": [694, 496, 303, 135]}, "third": {"300 K": [488, 293, 127, null], "600 K": [635, 438, 258, null], "900 K": [741, 544, 352, 194]}}, "conductivity_over_relaxation_time_1e18_per_ohm_m_s": {"300 K": [0.031, 0.31, 2.9, 16], "600 K": [0.022, 0.22, 2.0, 13], "900 K": [0.014, 0.14, 1.4, 10]}, "conductivity_over_relaxation_time_by_axis_1e18_per_ohm_m_s": {"best conducting": {"300 K": [0.042, 0.41, 3.8, 22], "600 K": [0.029, 0.29, 2.7, 17], "900 K": [0.019, 0.19, 1.8, 13]}, "second": {"300 K": [0.034, 0.34, 3.3, null], "600 K": [0.024, 0.24, 2.2, 13], "900 K": [0.015, 0.15, 1.4, 9.7]}, "third": {"300 K": [0.017, 0.17, 1.6, null], "600 K": [0.013, 0.13, 1.2, null], "900 K": [0.0091, 0.09, 0.87, 7.1]}}, "fermi_level_below_the_valence_band_top_eV": {"300 K": [-0.08, -0.02, 0.07, 0.21], "600 K": [-0.24, -0.12, 0.01, 0.17], "900 K": [-0.44, -0.26, -0.08, 0.13]}, "conductivity_mass_in_electron_masses": {"300 K": [0.91, 0.92, 0.98, 1.7], "600 K": [1.3, 1.3, 1.4, 2.2], "900 K": [2.0, 2.0, 2.1, 2.8]}, "seebeck_mass_in_electron_masses": {"300 K": [0.96, 0.96, 1.0, 2.6], "600 K": [1.3, 1.4, 1.5, 2.2], "900 K": [1.8, 1.8, 1.9, 2.2]}, "highest_power_factor_over_relaxation_time_1e10_W_per_m_K2_s": {"300 K": 9.4, "600 K": 18, "900 K": 25}, "doping_at_that_power_factor_per_cm3": {"300 K": 1e+21, "600 K": 8e+20, "900 K": 9e+20}, "seebeck_coefficient_at_that_power_factor_microvolt_per_K": {"300 K": 75, "600 K": 130, "900 K": 162}, "with_a_coefficient_of_at_least_100_microvolt_per_K": {"highest_power_factor_over_relaxation_time_1e10_W_per_m_K2_s": {"300 K": 4.7}, "doping_at_that_power_factor_per_cm3": {"300 K": 2e+20}, "seebeck_coefficient_at_that_power_factor_microvolt_per_K": {"300 K": 101}}, "gap_of_these_bands_eV": 2.48}, "structure": {"cell": {"a": 10.71, "b": 5.333, "c": 12.472, "beta": 109.99}, "sites": [["Li", "8f", 0.1237, 0.0207, 0.4323], ["B", "8f", 0.141, 0.4475, 0.7077], ["Se", "4e", 0, 0.7543, 0.25], ["Se", "8f", 0.0655, 0.3384, 0.061], ["Se", "8f", 0.245, 0.3195, 0.3391]], "relaxed_in": "r²SCAN", "starting_structure": "a measured one from the Crystallography Open Database"}, "ground_state": {"method": "r²SCAN", "program": "dft", "energy_above_hull_meV_per_atom": 0, "magnetic_order": "none"}, "notes_on_the_results": {"notes": ["The bands are r²SCAN's, corrected by a fit to HSE06's own levels at 36 k-points. Near the edges the fit misses a point that is left out of it by about 4 meV, on average.", "The bands have a gap of 2.48 eV, against a gap of 1.93 eV in r²SCAN with spin–orbit coupling.", "Within 0.3 eV of their top, the valence bands have maxima at Γ (one valley), at a point near k = (0.74, 0.45, −0.24) (2 valleys, 0.19 eV lower), at the zone-boundary point k = (0, 0, 0.5) (one valley, 0.25 eV lower), at a point near k = (0.99, 0.37, −0.5) (2 valleys, 0.28 eV lower) and further off at other points. Here k is in the reciprocal axes of the conventional cell. Valleys with a barrier of under 15 meV between them count as one. Where two bands cross, the interpolation can make the crossing look like a valley.", "The sums count the calculated bands' states within 1.2 eV of the band edges, with BoltzTraP2's limit on the Fermi function's argument (fd._FD_XMAX) set to 60. For the second set, our script finds the mean squared velocity at each energy in bins of 0.005 meV, on up to eight randomly shifted k-meshes.", "BoltzTraP2 interpolated the bands from 2,000 k-points that symmetry leaves distinct, and misses further points near the edges by about 1 meV. The crystal's lattice planes lie up to 11.7 Å apart, so each k-point near a band edge was put on a line of 16 across the zone, at right angles to those planes. As a check, the sums were repeated with lines of half as many, and with a Fourier series that is smoother from one line to the next, each time with other random shifts. That changes the given tables of Seebeck coefficients and conductivities by 5% or less, with a coefficient's size taken as at least 86 μV/K and at most 500. Any that it changes by over 5%, or doesn't give, is null, as is an axis's coefficient wherever its conductivity is. So is any mass or power factor that rests on one, or itself changes by over 10%, or whose best doping isn't settled.", "The highest power factor is sought among the dopings of 10¹⁷ to 10²¹ per cm³ that give the coefficient the carriers' own sign, and leave the Fermi level within 0.5 eV of the gap. At 300 K it is still rising at one of those limits. At 300 K its coefficient is under 100 μV/K in size, so the carriers' own conduction of heat would leave a poor thermoelectric."]}, "run_times": {"this_property": ["r²SCAN+SOC single point with band energies, 7 runs (18 atoms, 36 k-points): from 16 s (bands at 6 k-points) to 83 s (bands at 82 k-points) on 16 vCPUs, summing to 5.1 min.", "Gaussian-process model of a hybrid's correction to the bands, 3 runs: 1 to 2 s each on 4 vCPUs (Intel Xeon), summing to 4 s.", "HSE06+SOC single point with band energies, 4 runs (18 atoms, 15 k-points, light settings): from 90 s (bands at 6 k-points) to 2.0 min (bands at 9 k-points) on 32 vCPUs (Intel Xeon), summing to 6.9 min.", "r²SCAN+SOC single point with band energies, 21 runs (18 atoms, 36 k-points, bands at 86 k-points): 43 s to 8.4 min each on 16 vCPUs (Intel Xeon), summing to 45 min.", "BoltzTraP2, band interpolation and Boltzmann transport, 3 runs (18 atoms, 8 bands): from 16 s (1,008 irreducible k-points) to 50 s (2,000 irreducible k-points) on 4 vCPUs (AMD EPYC), summing to 1.8 min.", "BoltzTraP2, band interpolation and search for valleys (18 atoms, 8 bands, 200 irreducible k-points): 4 s on 4 vCPUs (AMD EPYC).", "Together these used 17 vCPU-hours."]}}